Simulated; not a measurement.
{"formula": "BaAu6Ge4", "space_group": "P1", "property": "plasma frequency and Fermi velocity", "method": {"name": "r²SCAN", "program": "The DFT code and BoltzTraP2 26.3.1", "known_error": "In our tests on 28 metals, its plasma frequencies missed the measured ones by 13% in the median and were mostly too high, most of all in the magnets Fe and FeSn, at 1.7 and 2.6 times the measured."}, "notes": ["BoltzTraP2 interpolated the bands from 1250 irreducible k-points. The sums over the Fermi surface are at 300 K, without spin–orbit coupling. The plasma frequency is Drude's, unscreened. All electrons are taken to have one mean free path λ, which isn't calculated. Correlations that make electrons heavier are left out."], "caution": "The crystal's structure or ground state is in some doubt; see the notes after the results.", "structure": {"cell": {"a": 6.513, "b": 6.4, "c": 6.967, "alpha": 77.09, "beta": 59.1, "gamma": 91.88}, "sites": [["Ba", "1a", 0, 0, 0], ["Au", "1a", 0.0994, 0.6134, 0.5258], ["Au", "1a", 0.14, 0.1262, 0.3851], ["Au", "1a", 0.467, 0.824, 0.0521], ["Au", "1a", 0.4531, 0.9337, 0.5042], ["Au", "1a", 0.3873, 0.5024, 0.7446], ["Au", "1a", 0.8317, 0.4853, 1.0134], ["Ge", "1a", 0.1007, 0.4872, 0.1912], ["Ge", "1a", 0.4683, 0.3483, 0.416], ["Ge", "1a", 0.5543, 0.2567, -0.055], ["Ge", "1a", 0.7494, 0.8423, 0.6333]], "relaxed_in": "r²SCAN", "starting_structure": "a calculated one from the Alexandria database"}, "values": {"plasma_frequency_eV": 3.37, "rms_fermi_velocity_1e5_m_per_s": 5.7, "resistivity_times_mean_free_path_1e-16_ohm_m2": 25.9, "lowest_plasma_frequency_eV": 3.06, "highest_plasma_frequency_eV": 3.72, "resistivity_times_mean_free_path_along_best_axis_1e-16_ohm_m2": 21.3, "resistivity_times_mean_free_path_along_worst_axis_1e-16_ohm_m2": 31.7}, "ground_state": {"method": "r²SCAN", "program": "dft", "energy_above_hull_meV_per_atom": 102, "magnetic_order": "none"}, "notes_on_the_results": {"notes": ["The plasma frequency is 3.72 eV at 16° from b, 3.30 at 23° from the normal to the ab plane and 3.06 at 17° from a, with a root mean square of 3.37. On their own k-mesh, these sums have 0.29 states per eV and atom at the Fermi level.", "The resistivity times λ is 21.3 × 10⁻¹⁶ Ω m² at 19° from b, 26.9 at 20° from [11−1] and 31.7 at 19° from a, with a harmonic mean of 25.9.", "The remaining notes are on the crystal's structure and ground state.", "The crystal's relaxation moved far from the starting structure."]}, "run_times": {"this_property": ["r²SCAN single point with band energies, 6 runs (11 atoms, 210 k-points): from 24 s (bands at 170 k-points) to 92 s (bands at 625 k-points) on 16 vCPUs, summing to 4.2 min.", "BoltzTraP2, band interpolation and Boltzmann transport, 3 runs (11 atoms): from 3 s (4 bands, 170 irreducible k-points) to 8 s (5 bands, 1,250 irreducible k-points) on 4 vCPUs (AMD EPYC), summing to 14 s.", "Together these used 68 vCPU-minutes."]}}